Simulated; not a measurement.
{"film": "borophosphosilicate glass with three B and two P to 14 Si", "guest": "Pt", "charge": "0", "method": "Plane-wave PAW DFT in our DFT code, at Γ, in fixed periodic cells with one added atom of the guest. Many starts were proposed by a learned potential, and r²SCAN found every structure here, with a cutoff of 330 eV, coarse grids and a held total spin. Energies are single points at those structures, with a free spin and the program's search for lower electronic states, in r²SCAN, r²SCAN+rVV10 and PBEsol at 570 eV, and in HSE06 and DD-PBE0 at 510 eV. (The cutoffs are smooth, and the program's warnings quote their upper ends, 10% higher.) Another method may prefer another site, spin or path than r²SCAN's. DD-PBE0 is PBE0 with 1/ε∞ of exact exchange, here 0.46. A full shell with a wide gap was tested for a magnetic state only in r²SCAN. There is no spin–orbit coupling, and no thermal or zero-point term. A cell's highest filled and lowest empty Kohn–Sham levels are given where they lie at the guest, shifted for its images, which can put them outside the gap.", "cells": "The film is modelled by 5 periodic cells, with no surface, which were chosen from 12 for a low energy and a wide gap. Each was built from chosen groups, with no dangling bond, by Wooten, Winer and Weaire's bond switching on our own rough springs, at a chosen 2.18 g/cm³, so its chemistry is assumed, and a deposited film has more defects. The learned potential PET-MAD-S 1.6 then relaxed each, with or without a brief anneal, and kept whichever of 40 or more local disturbances lowered it, and r²SCAN+rVV10 relaxed it to zero stress. This record uses 2 of them.", "check_against_measurements": "This film and charge haven't been checked. In the method's main check, which it missed, singly charged ions' barriers in SiO₂ and As₂Se₃ were about a quarter too low. Six looser comparisons were from 56% too low to 31% too high, and four disputed or doubtful measurements were missed by factors of 2 to 9.", "known_errors": "Cells' barriers scatter by a median 21% of their mean. A missed chain leaves a barrier too high, and a missed site too low. Searched twice as hard from another seed, 11 barriers under 2.8 eV moved by a mean of 7% (37% at worst). Higher ones are usually too high: 11 moved by a mean of 12% (39% at worst), mostly downwards. The RPA, at r²SCAN's structures, differed from 113 full shells' barriers by a mean of 4%, and VASP's r²SCAN from 14 barriers by 1%. In cells four times as large, 9 barriers at charge +1 moved by a mean of 1.4%, and 3 other saddles weren't found again. Real films have rarer and deeper traps, and other defects, than a few small cells do.", "film_alone": {"atoms_in_a_cell": {"Si": 28, "B": 6, "P": 4, "O": 75}, "density_g_per_cm3": 2.26, "r²SCAN_permittivity_at_Γ_as_a_median_of_three_cells": {"static": 3.95, "optical": 2.19}, "gap_at_Γ_eV": {"r²SCAN": 5.89, "r²SCAN+rVV10": 5.76, "PBEsol": 5.25, "HSE06": 7.01, "DD-PBE0": 9.91}}, "definitions": "A cell's barrier is the highest top on the lowest chain of hops found that takes the guest from its lowest site to a site at least 10 Å away, and counts from the lowest site. The search, in r²SCAN, pulled the guest from the low sites in many directions, ran elastic bands between some of them, converged the saddles that mattered, and relaxed to both sides of each. The other methods were run only at the first site and r²SCAN's one or two highest tops, so they can miss their own highest. It's that atom's own barrier, with no field and no other defect. The charge is the whole cell's, and the barrier has no correction for its images. The film's strain energy is that of its atoms as they stand, with the guest taken away, over the untouched film. Its lasting change compares the last site with the first, each emptied and relaxed. Two of the film's atoms count as bonded up to 0.33 Å over their covalent radii's sum, unless both are Si, Ge, B or P and they share two or more N, O or C neighbours. A bond is listed as broken or made only if their distance also changes by over 0.5 Å, and a metal's contacts with metals, Si or Ge aren't listed.", "this_charge's_mean_energy_over_the_stablest_at_mid-gap_eV": {"r²SCAN": 0.0, "HSE06": 0.0}, "mean_barrier_eV": {"r²SCAN": 1.73, "r²SCAN+rVV10": 1.75, "PBEsol": 1.72, "HSE06": 1.64, "DD-PBE0": 1.74}, "methods_spread_percent_of_r²SCAN's": 6, "methods_agree_on_the_cells'_order": true, "rates": {"about": "log₁₀ of the rate a second of such a move, from each method's mean barrier, with an assumed prefactor of 10¹³ a second, no field, and the film and the charge unchanged. An error of 0.2 eV is 1.5 powers of ten at 400 °C.", "100 °C": {"r²SCAN": -10.4, "r²SCAN+rVV10": -10.6, "PBEsol": -10.2, "HSE06": -9.1, "DD-PBE0": -10.5, "r²SCAN's_slowest_and_fastest_cells": [-14.4, -6.3]}, "400 °C": {"r²SCAN": 0.0, "r²SCAN+rVV10": -0.1, "PBEsol": 0.1, "HSE06": 0.7, "DD-PBE0": 0.0, "r²SCAN's_slowest_and_fastest_cells": [-2.2, 2.3]}}, "by_cell": {"cell 1": {"search": "5 paths that a learned potential proposed, 156 pulls (8 of them drawing together atoms of the film that had lost a bond) and 15 bands met 150 sites and 47 converged saddles, in 12,928 force calls, of which the last 4,795 gained little or nothing.", "barrier_eV": {"r²SCAN": 2.03, "r²SCAN+rVV10": 2.06, "PBEsol": 1.92, "HSE06": 1.89, "DD-PBE0": 2.04}, "r²SCAN": {"lowest_site": {"film's_bonds_changed": {"broken": {"Si–O": 1}}, "neighbours_Å": "O 1.95, O 2.06, Si 2.19", "guest's_Bader_charge_e": -0.13, "cell's_moment_μB": 0, "highest_filled_level": {"over_the_film's_valence_edge_eV": 2.08, "share_on_the_guest": 0.72}, "lowest_empty_level": {"over_the_film's_valence_edge_eV": 5.5, "share_on_the_guest": 0.41}, "film's_strain_energy_eV": 5.22}, "highest_top": {"distance_from_the_lowest_site_Å": 3.1, "film's_bonds_changed_since_then": {"made": {"Si–O": 1}}, "neighbours_Å": "O 2.04, O 2.45, Si 2.45, O 2.59", "guest's_Bader_charge_e": -0.08, "cell's_moment_μB": 0, "highest_filled_level": {"over_the_film's_valence_edge_eV": 2.8, "share_on_the_guest": 0.83}, "lowest_empty_level": {"over_the_film's_valence_edge_eV": 4.81, "share_on_the_guest": 0.45}, "film's_strain_energy_eV": 1.09, "atoms_within_3.6_Å_of_the_guest_xyz": "O -1.73 0.95 0.53; O 1.42 -1.77 0.92; Si 0.56 -2.36 -0.36; O 1.15 -1.55 -1.72; O 1.78 0.62 2.33; O -0.99 -2.83 -0.21; Si 2.40 -0.73 1.66; P -2.26 2.15 -0.18; O -2.69 -1.02 -1.24; O 0.63 2.87 1.27; O -1.86 2.30 -1.66; Si -2.50 -2.29 -0.27; Si 1.84 2.22 2.13"}, "hops": [{"top_eV": 2.03, "neighbours_at_the_top_Å": "O 2.04, O 2.45, Si 2.45, O 2.59", "next_site_eV": 1.03, "neighbours_there_Å": "O 2.05, O 2.05, Si 2.38", "guest_moves_Å": 3.8, "film's_largest_move_Å": 1.1, "lesser_sites_passed": 3}, {"top_eV": 1.98, "neighbours_at_the_top_Å": "O 2.01", "next_site_eV": 0.48, "neighbours_there_Å": "O 1.94, O 2.10, Si 2.16", "guest_moves_Å": 2.0, "film's_largest_move_Å": 1.1}, {"top_eV": 1.74, "neighbours_at_the_top_Å": "O 1.93, Si 2.22", "next_site_eV": 0.59, "neighbours_there_Å": "O 2.03, O 2.06, Si 2.29", "guest_moves_Å": 2.7, "film's_largest_move_Å": 1.3, "lesser_sites_passed": 1}, {"top_eV": 1.71, "neighbours_at_the_top_Å": "O 1.98", "next_site_eV": 1.08, "neighbours_there_Å": "O 2.07, O 2.16", "guest_moves_Å": 2.6, "film's_largest_move_Å": 0.9}, {"top_eV": 1.76, "neighbours_at_the_top_Å": "O 1.96, P 2.29", "next_site_eV": 0.6, "neighbours_there_Å": "O 1.97, O 2.08, B 2.21", "guest_moves_Å": 3.2, "film's_largest_move_Å": 0.7, "lesser_sites_passed": 1}, {"top_eV": 1.88, "neighbours_at_the_top_Å": "O 2.06, O 2.22, Si 2.26, O 2.53", "next_site_eV": 0.99, "neighbours_there_Å": "O 1.99, O 2.05, Si 2.27", "guest_moves_Å": 2.6, "film's_largest_move_Å": 1.2, "lesser_sites_passed": 2}], "film's_bonds_changed_at_the_end": {"made": {"Si–O": 1}}, "lasting_change_in_the_film_eV": 0.0}}, "cell 2": {"search": "5 paths that a learned potential proposed, 210 pulls and 13 bands met 138 sites and 41 converged saddles, in 12,219 force calls, of which the last 3,935 gained little or nothing.", "barrier_eV": {"r²SCAN": 1.43, "r²SCAN+rVV10": 1.44, "PBEsol": 1.52, "HSE06": 1.39, "DD-PBE0": 1.44}, "r²SCAN": {"lowest_site": {"film's_bonds_changed": "none", "neighbours_Å": "O 2.00, O 2.04, B 2.21, Si 2.39", "cell's_moment_μB": 0, "highest_filled_level": {"over_the_film's_valence_edge_eV": 1.57, "share_on_the_guest": 0.77}, "film's_strain_energy_eV": 1.89, "atoms_within_3.6_Å_of_the_guest_xyz": "O -0.72 1.45 1.17; O 0.73 -1.48 -1.20; B 0.11 -0.61 -2.12; Si -0.12 -2.38 0.04; O 0.93 0.29 -2.78; O -0.21 -2.46 1.69; P -1.06 1.14 2.60; O -1.06 -1.05 -2.72; O -0.38 -0.15 3.14; O -1.60 -2.77 -0.58; O 0.91 2.86 -1.93; O 2.52 -2.45 0.77"}, "highest_top": {"distance_from_the_lowest_site_Å": 10.3, "film's_bonds_changed_since_then": "none", "neighbours_Å": "O 2.02, Si 2.30, O 2.47, O 2.52", "guest's_Bader_charge_e": -0.11, "cell's_moment_μB": 0, "highest_filled_level": {"over_the_film's_valence_edge_eV": 2.54, "share_on_the_guest": 0.8}, "lowest_empty_level": {"over_the_film's_valence_edge_eV": 4.58, "share_on_the_guest": 0.48}, "film's_strain_energy_eV": 1.85}, "hops": [{"neighbours_at_the_top_Å": "O 2.01, B 2.11", "neighbours_there_Å": "O 1.99, O 2.10, B 2.23", "guest_moves_Å": 1.9, "film's_largest_move_Å": 0.8, "lesser_sites_passed": 1}, {"neighbours_at_the_top_Å": "O 1.98", "neighbours_there_Å": "O 2.03, O 2.12, Si 2.31", "guest_moves_Å": 4.9, "film's_largest_move_Å": 1.5, "lesser_sites_passed": 6}, {"neighbours_at_the_top_Å": "O 1.97, P 2.29", "neighbours_there_Å": "O 2.05, O 2.08, P 2.25", "guest_moves_Å": 3.0, "film's_largest_move_Å": 1.3, "lesser_sites_passed": 2}, {"neighbours_at_the_top_Å": "O 2.04, O 2.45, O 2.52, Si 2.53, Si 2.76", "neighbours_there_Å": "O 2.02, O 2.05, Si 2.33", "guest_moves_Å": 2.2, "film's_largest_move_Å": 0.6, "lesser_sites_passed": 1}, {"neighbours_at_the_top_Å": "O 1.97, Si 2.33, O 2.42, O 2.60", "neighbours_there_Å": "O 1.96, O 2.03, Si 2.28", "guest_moves_Å": 1.6, "film's_largest_move_Å": 0.4, "lesser_sites_passed": 1}, {"neighbours_at_the_top_Å": "O 2.02, Si 2.30, O 2.47, O 2.52", "neighbours_there_Å": "O 2.02, O 2.15, Si 2.24", "guest_moves_Å": 1.4, "film's_largest_move_Å": 0.7}], "film's_bonds_changed_at_the_end": "none", "lasting_change_in_the_film_eV": 0.0}}}, "run_times": ["further relaxations at one charge, in r²SCAN at the searches' cutoff, in our DFT code, 2 runs (114 atoms): 134 to 136 s each on one H100.", "a stretch of the search for hops, in r²SCAN at the searches' cutoff, in our DFT code, 4 runs (114 atoms): 494 to 876 s each on one H100.", "searches for saddles and their ends with a learned potential, and not DFT, 4 runs (114 atoms): 485 to 656 s each on one shared H100.", "saddles from proposed paths, in r²SCAN at the searches' cutoff, in our DFT code, 2 runs (114 atoms): 165 to 176 s each on one H100.", "bands that could complete a lower chain, in r²SCAN at the searches' cutoff, in our DFT code (114 atoms): 56 s on one H100.", "single points in r²SCAN, with the search for lower states, in our DFT code, 6 runs (113 to 114 atoms): 214 to 742 s each on 8 vCPUs (AMD EPYC 9755).", "single points in r²SCAN, then r²SCAN+rVV10, then PBEsol, with the search for lower states, in our DFT code, 6 runs (114 atoms): 225 to 345 s each on 8 vCPUs (AMD EPYC 9755).", "single points in HSE06, then DD-PBE0, with the search for lower states, in our DFT code, 6 runs (114 atoms): 34 to 53 s each on one H100.", "relaxations of the film with the guest taken out, in r²SCAN at the searches' cutoff, in our DFT code, 2 runs (113 atoms): 439 to 699 s each on 4 vCPUs (AMD EPYC 9755)."]}